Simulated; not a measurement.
{"formula": "HgCd7Te8", "space_group": "F-43m", "property": "electronic permittivity and Born charges", "method": {"name": "HSE06 perturbation theory, with the ions held, on the structure from r²SCAN+rVV10", "program": "dft", "known_error": "In our tests of HSE06 on 19 crystals without moments, the electronic permittivity was typically 2% from the measured one, and at worst 35% too low."}, "notes": ["Those differ slightly, which adds to the error of any difference between the runs, and can by itself fail a check.", "The structure's stability wasn't tested in HSE06.", "The values leave out spin–orbit coupling.", "The remaining notes are on the crystal's structure and ground state.", "Without spin–orbit coupling, a narrow gap in r²SCAN+rVV10 of a compound of Sb, Te, Hg or Tl can be too wide as well as too narrow.", "With spin–orbit coupling a gap in r²SCAN+rVV10 is usually too narrow, so it needn't be nearer the real one than the gap without."], "caution": "Some of these results are doubtful; see the notes after them.", "values": {"electronic_permittivity": null, "refractive_index": null, "principal_refractive_indices": null, "birefringence": null, "reflectance_below_the_gap": null, "electronic_polarisability_Å3_per_formula_unit": null, "electronic_permittivity_tensor": null, "born_charges_e": null}, "structure": {"cell": {"a": 13.037}, "sites": [["Hg", "4a", 0, 0, 0], ["Cd", "4b", 0.5, 0.5, 0.5], ["Cd", "24g", 0.0003, 0.25, 0.25], ["Te", "16e", 0.375, 0.375, 0.375], ["Te", "16e", 0.8747, 0.8747, 0.8747]], "relaxed_in": "r²SCAN+rVV10", "starting_structure": "an ordered model of a disordered alloy, made by putting other elements into a structure from the Materials Project or the Crystallography Open Database and relaxing it with the learned potential PET-OMat"}, "ground_state": {"method": "r²SCAN+rVV10", "program": "dft", "energy_above_hull_meV_per_atom": 2, "magnetic_order": "none"}, "notes_on_the_results": {"notes": ["The numbers that follow are only as calculated, and are too unsure to count as results. The response to a field didn't converge with the k-points of our usual mesh, and no finer one was run.", "Electronic permittivity ε∞, with the ions held: 7.09. Well below the gap and above the vibrations, the mean gives a refractive index of 2.663.", "Born charges in e, as means over directions: Hg +2.73, Cd1 +2.23, Cd2 +2.23, Te1 −2.21, Te2 −2.37.", "Where the gap without exact exchange is narrow or closed, as it is here, HSE06's electronic permittivity can be far off.", "The remaining notes are on the crystal's structure and ground state.", "The ground state's band edges weren't searched for again with spin–orbit coupling, so its gap with that may be too wide."]}, "run_times": {"this_property": ["HSE06 single point (16 atoms, 16 k-points): 35 s on 16 vCPUs (AMD EPYC).", "HSE06 DFPT permittivity and Born charges with their ground state (16 atoms, 16 k-points): 6.0 min on 32 vCPUs (AMD EPYC).", "r²SCAN DFPT permittivity and Born charges with their ground state (16 atoms, 16 k-points): 73 s on 16 vCPUs (AMD EPYC).", "r²SCAN DFPT permittivity and Born charges with their ground state (16 atoms, 4×4×4 k-mesh, further k-points of its own for the field's response): 86 s on 16 vCPUs (AMD EPYC).", "Together these used 4.1 vCPU-hours."]}}